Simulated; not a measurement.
{"formula": "BaMg2P2", "space_group": "P-3m1", "property": "electric field gradients and quadrupole couplings", "method": {"name": "r²SCAN+rVV10", "program": "dft", "known_error": "In our tests on 74 crystals, 83 quadrupole couplings of various elements lay typically 10% from the measured ones, and within 25% four times in five, though small ones can be far off."}, "notes": ["The gradients are for atoms at rest. Vzz is the tensor's principal value of largest size. A coupling is the size of eQVzz/h, for the isotope's tabulated quadrupole moment Q (Stone, IAEA, INDC(NDS)-0833, 2021).", "The remaining notes are on the crystal's structure and ground state.", "The gap in r²SCAN+rVV10 is typically 20 to 30% too narrow, by our tests."], "values": {"sites": {"Ba": {"Vzz_1e21_V_per_m2": -5.59, "asymmetry": 0.0, "isotope": "137Ba", "quadrupole_coupling_size_MHz": 31.9, "highest_NQR_line_MHz": 16.0}, "Mg": {"Vzz_1e21_V_per_m2": 0.099, "asymmetry": 0.0, "Vzz_axis": "along c (towards a neighbouring P)", "isotope": "25Mg", "quadrupole_coupling_size_MHz": 0.479, "highest_NQR_line_MHz": 0.144}, "P": {"Vzz_1e21_V_per_m2": -0.26, "asymmetry": 0.0}}}, "structure": {"cell": {"a": 4.355, "c": 7.578}, "sites": [["Ba", "1a", 0, 0, 0], ["Mg", "2d", "1/3", "2/3", 0.3771], ["P", "2d", "1/3", "2/3", 0.7231]], "relaxed_in": "r²SCAN+rVV10", "starting_structure": "a calculated one from the Materials Project"}, "ground_state": {"method": "r²SCAN+rVV10", "program": "dft", "energy_above_hull_meV_per_atom": 0, "magnetic_order": "none"}, "run_times": {"this_property": ["r²SCAN+rVV10 single point with electric field gradients (5 atoms, 375 k-points): 4 s on 4 vCPUs (AMD EPYC)."]}}